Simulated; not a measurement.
{"formula": "Ba2MgCl6", "space_group": "P2_1/c", "property": "spin–orbit splittings at the band edges", "method": {"name": "r²SCAN with spin–orbit coupling", "program": "dft", "known_error": "In our tests on 11 semiconductors with no atom heavier than tellurium, r²SCAN's split-off energies were typically 5% under the measured ones (in Carrier and Wei, arXiv:cond-mat/0403409), while its gaps are usually too narrow, and its spin splittings have had only one test against measurement (Sakano et al., arXiv:1205.3005)."}, "notes": ["The bands, and so the gap, were made self-consistent with spin–orbit coupling, with no atom moved.", "The crystal has an inversion, which with time reversal keeps every level twofold, so no band's spins are split.", "Coordinates of k are in the reciprocal axes of the conventional cell.", "The remaining notes are on the crystal's structure and ground state.", "The gap of a halide in r²SCAN+rVV10 is typically 25 to 35% too narrow, by our tests."], "values": {"r²SCAN_gap_without_the_coupling_eV": 6.3, "r²SCAN_gap_with_the_coupling_eV": 6.28, "valence_top_at": "Γ", "conduction_bottom_at": "zone-boundary point k = (0.5, 0, 0)", "valence_spin_splitting_meV": 0, "valence_spin_splitting_coefficient_α_eV_Å": 0, "conduction_spin_splitting_meV": 0, "conduction_spin_splitting_coefficient_α_eV_Å": 0}, "structure": {"cell": {"a": 6.56, "b": 7.861, "c": 11.411, "beta": 123}, "sites": [["Ba", "4e", 0.2841, 0.1001, 0.7411], ["Mg", "2a", 0, 0, 0], ["Cl", "4e", 0.1645, 0.0207, 0.2515], ["Cl", "4e", 0.209, 0.7125, 0.0471], ["Cl", "4e", 0.3605, 0.1631, 0.0426]], "relaxed_in": "r²SCAN+rVV10", "starting_structure": "a calculated one from the Alexandria database"}, "ground_state": {"method": "r²SCAN+rVV10", "program": "dft", "energy_above_hull_meV_per_atom": 6, "magnetic_order": "none"}, "notes_on_the_results": {"notes": ["Without the coupling, neither edge is a threefold level that lies clear of the other bands, so no split-off energy is given."]}, "run_times": {"this_property": ["r²SCAN single point, 2 runs (18 atoms): 13 s (24 k-points) and 23 s (80 k-points) on 4 vCPUs (Intel Xeon).", "r²SCAN single point with band energies, 2 runs (18 atoms, 24 k-points): 11 s (bands at 19 k-points) and 51 s (bands at 74 k-points) on 4 vCPUs.", "r²SCAN+SOC single point with band energies (18 atoms, 24 k-points, with a search for the band edges over many further k-points): 30 s on 16 vCPUs (Intel Xeon).", "Together these used 15 vCPU-minutes."]}}